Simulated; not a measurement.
{"material": "amorphous Zn₄₆In₂₆Si₁₅Ga₁₃ oxide", "nominal_atomic_percent": {"Ga": 5.54, "In": 11.09, "O": 57.36, "Si": 6.4, "Zn": 19.62}, "how_its_cells_were_made": "The learned potential PET-MAD-S 1.6 cooled 6 melts of about 100 atoms (starting temperature 2800 to 3300 K) at 61 to 72 K/ps, with its pressure corrected to DFT's, to 45% of their starting temperature, and then to 300 K in a few ps. VASP, in r²SCAN+rVV10 without spin, then relaxed each glass's atoms and volume at 0 K. Springs kept the hot anions from pairing. So fast a quench leaves more disorder than a real glass has, and the composition may really crystallise or unmix.", "cell": "Number 6 of 6. One cell's values scatter about the glass's.", "atoms_in_the_cell": {"Ga": 5, "In": 11, "O": 58, "Si": 7, "Zn": 20}, "structure": {"method": "A learned potential's quench, last relaxed in r²SCAN+rVV10 by our DFT code.", "cubic_cell_side_angstrom": 10.759, "positions_angstrom": {"Ga": [[2.42, 6.51, 5.38], [8.18, 5.98, 9.19], [4.93, 9.44, 9.95], [7.86, 2.62, 5.93], [8.84, 10.31, 2.05]], "In": [[9.52, 8.46, 7.73], [3.78, 2.28, 3.66], [7.71, 0.37, 8.69], [1.38, 0.43, 2.74], [3.37, 9.18, 4.49], [9.51, 2.52, 3.54], [0.54, 3.94, 6.45], [2.45, 9.17, 7.72], [6.43, 1.56, 0.79], [0.22, 4.33, 9.56], [6.34, 3.98, 3.18]], "O": [[3.21, 1.96, 10.13], [8.21, 9.1, 9.33], [9.71, 8.68, 5.69], [8.2, 1.19, 4.68], [3.6, 7.04, 4.07], [2.84, 0.52, 4.56], [1.63, 9.23, 3.3], [5.39, 9.28, 3.71], [0.3, 0.86, 4.77], [7.42, 8.2, 1.06], [8.66, 9.35, 3.56], [3.21, 10.09, 9.53], [9.46, 0.02, 7.53], [2.05, 2.7, 5.72], [6.11, 3.26, 10.31], [0.88, 5.59, 8.03], [6.73, 10.19, 6.84], [9.61, 3.14, 5.7], [7.85, 3.02, 2.03], [6.48, 6.08, 9.86], [5.9, 5.05, 7.36], [5.98, 0.14, 10.03], [1.93, 2.48, 2.74], [0.74, 2.74, 8.24], [8.47, 1.46, 10.42], [3.41, 5.1, 1.01], [0.79, 5.58, 5.14], [9.94, 4.46, 3.23], [8.91, 4.32, 9.4], [0.25, 3.41, 0.57], [2.13, 8.19, 5.97], [3.07, 5.37, 6.68], [7.14, 2.06, 7.49], [0.58, 8.89, 8.55], [3.22, 7.0, 8.78], [4.44, 2.59, 7.35], [10.21, 7.16, 3.49], [5.46, 1.57, 4.7], [7.08, 4.09, 5.13], [4.74, 8.19, 0.55], [8.51, 6.63, 7.52], [0.95, 0.45, 10.22], [4.34, 4.24, 4.19], [2.89, 4.42, 9.19], [1.76, 0.38, 7.04], [5.72, 7.62, 6.11], [9.3, 6.97, 10.31], [7.05, 0.05, 2.06], [5.02, 2.66, 1.96], [7.84, 6.99, 4.58], [10.09, 0.94, 2.18], [2.89, 0.11, 1.29], [5.43, 8.51, 8.46], [1.53, 7.64, 0.43], [4.23, 9.84, 6.53], [1.42, 5.76, 2.65], [5.88, 6.0, 2.62], [9.71, 9.33, 0.74]], "Si": [[9.08, 8.0, 4.35], [1.7, 1.13, 5.6], [2.6, 0.53, 10.54], [0.12, 5.66, 3.62], [8.61, 8.36, 10.74], [2.53, 5.64, 8.21], [5.62, 9.01, 6.91]], "Zn": [[1.3, 7.75, 2.26], [4.66, 4.14, 6.1], [1.7, 4.05, 1.66], [0.26, 0.8, 8.28], [7.33, 5.86, 6.15], [10.3, 1.63, 0.29], [9.49, 10.69, 5.55], [6.21, 6.61, 0.86], [3.85, 5.6, 2.82], [0.66, 9.09, 10.43], [2.79, 2.6, 8.3], [5.88, 9.17, 1.86], [4.24, 3.54, 0.19], [3.21, 6.87, 0.11], [6.0, 3.39, 8.42], [6.58, 0.17, 4.05], [5.28, 1.03, 6.56], [5.91, 7.36, 4.15], [8.14, 3.5, 0.14], [5.28, 6.54, 8.38]]}}, "density": {"method": "The volume that VASP's r²SCAN+rVV10 gave after the learned potential's quench.", "known_error": "It was 4% from the measured density (root mean square) in 45 oxide glasses and dense films.", "g_per_cm3": 5.39}, "thermal_conductivity": {"method": "Calculated by the harmonic theory of Allen and Feldman, in r²SCAN+rVV10 without spin, by our plane-wave PAW DFT code. That relaxed the cell's atoms again at its volume, to 0.003 eV/Å, and found its force constants by perturbation theory, at 500 eV and Γ. They were interpolated to 4×4×4 wavevectors, with the long-ranged forces of the Born charges. A mode's diffusivity sums its couplings to the others by the heat flux, and we gave that sum's delta function a Gaussian's standard deviation of 1 meV, which is four spacings of the lower half of the modes. The modes have Bose–Einstein statistics, and the structure is frozen at every temperature. Anharmonicity, the long free paths of sound waves, any electrons' heat and a film's interfaces are left out.", "known_error": "It usually reads low, and it failed its check on films. For about 55 bulk oxide glasses at room temperature, it gave a median 0.8 of the measured value, and 0.65 to 1.1 for eight in ten. About a quarter of those were measured as diffusivities, which we multiplied by our own heat capacities. For 19 oxide and nitride films the median was 0.8 too, but that range was 0.5 to 1.6, and it predicted the changes between one laboratory's films no better than assuming none. In–Zn and In–Ga–Zn oxides read 0.45 to 0.75, and no oxide of Hf or Zr could be checked. Other temperatures are nearly unchecked, and the cold values can be much lower still, as Si₃N₄'s was at 100 K.", "cautions": ["Some of these results are doubtful; see the notes after them."], "at_300_k_w_per_m_k": 0.704, "along_x_y_and_z_at_300_k_w_per_m_k": [0.637, 0.705, 0.771], "by_temperature_w_per_m_k": {"100 K": 0.434, "150 K": 0.549, "200 K": 0.622, "250 K": 0.671, "300 K": 0.704, "400 K": 0.745, "500 K": 0.768, "600 K": 0.782}, "notes_on_the_results": {"cautions": ["In this cell, some interpolated modes away from Γ are imaginary, and are left out."]}}, "dielectric_response": {"method": "Perturbation theory in r²SCAN+rVV10 by our DFT code, on a shifted 2×2×2 mesh, with the ions' part from the harmonic modes at Γ. One soft mode can dominate that part in a cell.", "known_error": "These weren't themselves checked against measurements. In 356 oxide cells both constants were a median 2% above those of a method in VASP, whose static constant erred by about 25% against measured oxides. That one was 1.6 to 1.8 times too high for five of nine films with much La or Zr, and only 0.4 to 0.6 of the four highest measured constants, those of Nb₂O₅, SrTa₂O₆, LaLuO₃ and a bismuth borate.", "electronic_dielectric_constant": 3.75, "static_dielectric_constant": 15.7, "mean_born_charges_e": {"Ga": 2.84, "In": 3.21, "O": -1.97, "Si": 3.14, "Zn": 2.13}}, "run_times": ["r²SCAN+rVV10 relaxation, perturbation theory with a field and Allen–Feldman sums in our DFT code (101 atoms): 375 s on 16 vCPUs (AMD EPYC)."]}